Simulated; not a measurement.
{"formula": "ZrMoB3", "space_group": "Cmcm", "property": "Bader charges", "method": {"name": "r²SCAN, with Bader's analysis of the density", "program": "our DFT code", "known_error": "In our tests on over 100 crystals, our DFT code's and VASP's mean charges of an element differed by 0.01 e in the median, and by about 0.3 e at most, in perchlorates, where our DFT code's match a calculation with all the electrons."}, "notes": ["Sites are numbered by element in the order of the structure's list, and are given only where an element's atoms differ by 0.05 e or more.", "A Bader charge is not an oxidation state: in a salt it's usually smaller, and in an alloy it also counts how the atoms share the space.", "Our own script averages the atoms' charges, and gives any maximum of the density on a bond between two like atoms of a non-metal or metalloid to those atoms.", "Electrons between the atoms, as in an electride, count as an atom's unless the density has a maximum there."], "values": {"mean_charges_e": {"Zr": 1.68, "Mo": 0.74, "B": -0.81}, "charges_of_unlike_sites_e": {"B1": -0.8, "B2": -0.84, "B3": -0.78}, "mean_basin_volumes_Å3": {"Zr": 11.1, "Mo": 13.4, "B": 8.9}}, "structure": {"cell": {"a": 3.379, "b": 19.34, "c": 3.14}, "sites": [["Zr", "4c", 0, 0.0723, 0.25], ["Mo", "4c", 0, 0.7947, 0.25], ["B", "4c", 0, 0.3795, 0.25], ["B", "4c", 0, 0.4767, 0.25], ["B", "4c", 0, 0.6695, 0.25]], "relaxed_in": "r²SCAN", "starting_structure": "a calculated one from the Alexandria database"}, "ground_state": {"method": "r²SCAN", "program": "our DFT code", "energy_above_hull_meV_per_atom": 65, "magnetic_order": "none"}, "run_times": {"this_property": ["Our DFT code, r²SCAN single point with Bader charges (10 atoms, 880 k-points): 25 s on 4 vCPUs (AMD EPYC)."]}}